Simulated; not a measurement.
{"fragment": "SiI3CH3", "formula": "SiCH3I3", "face": "hexagonal MoSi₂(10-11)", "about": "Part of a network of reactions for the thermal atomic layer deposition of MoSi2 on itself. The slab was cut from the crystal at rev-vdW-DF2's lattice (a = 4.612, c = 6.600 Å), and is 6.8 Å thick, with its lowest 45% of atoms held and Si outermost. In rev-vdW-DF2 it had the lowest surface energy, by only 0.7%, of 24 endings of 6 low-index faces that aren't polar, each in its smallest cell, at chemical potentials midway between those of the film's equilibria with its two neighbouring solids. In rev-vdW-DF2's tests of this slab with Cl, CO and an adatom, a finer k-mesh than the energies' moved an energy of adsorption by up to 0.02 eV (1.5%), a wider cell (where the site was the same) by 0.02 eV (1.3%), and more held layers by 0.03 eV (2.0%), where the percentages are of those energies' mean size. The solid MoSi2 of a cycle's reactions is the usual form, against which this one's static energy is +0.028 eV an atom in rev-vdW-DF2. The film is taken to be this form of the crystal, though it may grow in another, or be amorphous.", "method": "Plane-wave PAW DFT. rev-vdW-DF2 made the structures and vibrations, from starts that learned potentials proposed, and r²SCAN+rVV10, optB88-vdW and RPBE are single points on those structures. optB88-vdW is close kin to rev-vdW-DF2, so their agreement shows little, and RPBE has no dispersion, so it binds large fragments too weakly. A star marks what is adsorbed. Each fragment is alone in its cell on a clean face, where a film that grows is crowded and rough. Energies are electronic, with no zero-point energy unless they say so. The slab is Mo18Si42, with its lowest 27 atoms held, in a cell of 1.07 nm² by 25 Å, with a dipole correction. Its k-mesh is 2×2 shifted for structures and 3×3 for energies, which are extrapolated from a Gaussian smearing of 0.2 eV. Each energy had a search for lower electronic states. rev-vdW-DF2's also tested for a magnet, and the other methods have spin only where it found one. Free molecules and solids were relaxed in rev-vdW-DF2 too, in cells and meshes of their own, and each method has one cutoff for them and the slab. Atoms count as bonded within 1.22 times the sum of their covalent radii plus 0.1 Å, and hollows of different stacking aren't told apart. Wavenumbers are with the slab held still, so by the reduced mass the stretch of a bond to one of its atoms is too low, by up to about half where that atom is much the lighter.", "search": "The learned potential PET-MAD relaxed 112 starts, which were made by bringing the free molecule down onto the face, so a form that lies behind a barrier isn't among them. It then tried 96 changes to the lowest. Another learned potential relaxed 144 more starts. DFT relaxed 5 of the proposed structures.", "known_errors": ["Against 9 binding energies of H, O and small molecules on Ru, Rh and Ir, derived from measurements, the mean absolute error was 0.33 eV (29% of the mean size) in rev-vdW-DF2, 0.49 (43%) in r²SCAN+rVV10, 0.33 (29%) in optB88-vdW and 0.29 (25%) in RPBE. In rev-vdW-DF2, all of them were too strong. RPBE's error is mostly that of NH₃ and two alkanes, which it binds too weakly or not at all. In rev-vdW-DF2, 7 differences between them of over 0.2 eV (0.61 on average) were 25% off, and 100% had the right sign. So rev-vdW-DF2 missed our pass mark (0.2 eV and 25%, with differences under 50% off and 85% right in sign). Trends between faces are barely tested. No measured case had a halogen, a precursor or a large ligand, or was on Mo or a compound.", "A random 75 early fragments were searched again, about three times as hard and from another seed. In rev-vdW-DF2 that found a state over 0.1 eV lower (3% of a mean formation energy) in 6 of them, by at most 0.8 eV. The larger ones among them had had about 50 to 65 starts on PET-MAD, where later ones have 112."], "adsorption_energy_eV": {"reaction": "SiI3CH3(g) → SiI3CH3*", "rev-vdW-DF2": -0.72, "r²SCAN+rVV10": -0.72, "optB88-vdW": -0.83, "RPBE": 0.26, "range": "1.09 eV, 172% of their mean size (0.11 eV without RPBE)", "signs": "differ, but only by RPBE's"}, "formation_energy_eV": {"reaction": "CH4(g) + SiH4(g) + 3 HI(g) → SiI3CH3* + 4 H2(g)", "rev-vdW-DF2": -2.67, "r²SCAN+rVV10": -2.75, "optB88-vdW": -2.84, "RPBE": -1.33, "range": "1.51 eV, 63% of their mean size (0.17 eV without RPBE)", "signs": "agree"}, "desorption": {"about": "Whole, by detailed balance with an ideal gas, assuming that every collision sticks with no barrier, on 15 sites a nm². It may react sooner. The adsorbate's atoms vibrate harmonically on a rigid slab, with imaginary modes and those under 50 cm⁻¹ raised to that, which understates the entropy of what is loosely bound.", "°C": [200, 300, 400], "rev-vdW-DF2_zero_point_change_on_adsorbing_eV": 0.01, "free_energy_of_adsorption_at_10_Pa_eV": {"rev-vdW-DF2": [0.65, 0.92, 1.18], "r²SCAN+rVV10": [0.64, 0.91, 1.18], "optB88-vdW": [0.53, 0.8, 1.07]}, "log10_rate_constant_per_s": {"rev-vdW-DF2": [10.5, 11.6, 12.4], "r²SCAN+rVV10": [10.4, 11.6, 12.4], "optB88-vdW": [9.2, 10.6, 11.5], "range": [1.3, 1.0, 0.9]}, "unbound_at_this_structure_or_too_weakly_bound_for_a_rate_in": ["RPBE"]}, "in_rev-vdW-DF2": {"bonded": "no bond to the slab", "bonds_to_the_slab_Å": "none, and the nearest contact is 3.22 Å", "own_bonds_Å": {"C1–H2": 1.1, "C1–H3": 1.1, "C1–H4": 1.1, "C1–Si5": 1.86, "Si5–I6": 2.49, "Si5–I7": 2.47, "Si5–I8": 2.46}, "bader_charge_e": 0.04, "bader_charges_e": {"C1": -0.75, "H2": 0.04, "H3": 0.04, "H4": 0.05, "Si5": 2.02, "I6": -0.43, "I7": -0.46, "I8": -0.47}, "work_function_eV": {"clean": 5.07, "with_it": 4.76}, "largest_move_of_a_slab_atom_Å": 0.01, "wavenumbers_cm-1": "9 12 21 22 28 30 69 71 104 157 165 189 236 351 378 701 780 785 1229 1385 1386 2931 3014 3032", "poses_and_their_eV_above_it_on_the_structures_mesh": [["no bond to the slab", 0.0], ["no bond to the slab", 0.05]], "structure_Å": "C1 0.00 0.00 3.38; H2 -0.93 -0.35 3.85; H3 0.26 0.99 3.78; H4 -0.16 0.07 2.29; Si5 1.37 -1.20 3.74; I6 3.47 -0.39 2.67; I7 0.84 -3.43 2.81; I8 1.76 -1.39 6.16"}, "run_times": ["a search for a fragment's poses with the learned potential PET-MAD (68 atoms): 445 s on 16 vCPUs (AMD EPYC).", "relaxations with a learned potential, and not DFT (68 atoms): 20 s on one shared H100.", "rev-vdW-DF2 relaxation of a slab, 6 runs (60 to 68 atoms): 35 to 296 s each on 16 vCPUs (AMD EPYC, Intel Xeon).", "rev-vdW-DF2 single point on a slab, with a search for lower electronic states, 3 runs (60 to 68 atoms): 21 to 389 s each on 16 vCPUs (AMD EPYC, Intel Xeon).", "r²SCAN+rVV10 single point on a slab, with a search for lower electronic states, 2 runs (60 to 68 atoms): 94 to 297 s each on 16 vCPUs (Intel Xeon).", "optB88-vdW single point on a slab, with a search for lower electronic states, 2 runs (60 to 68 atoms): 38 s each on 16 vCPUs (AMD EPYC, Intel Xeon).", "RPBE single point on a slab, with a search for lower electronic states, 2 runs (60 to 68 atoms): 33 to 36 s each on 16 vCPUs (Intel Xeon).", "rev-vdW-DF2 force constants of an adsorbate by finite differences in the DFT code, 2 runs (68 atoms): 240 to 269 s each on 16 vCPUs (AMD EPYC)."]}